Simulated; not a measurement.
{"formula": "K3WF7", "space_group": "Cm", "property": "refractive index and optical absorption", "method": {"name": "r²SCAN+U by independent particles, moved to HSE06's gap, without excitons, local fields, phonons or spin–orbit coupling", "program": "dft", "known_error": "We have no test on magnets, and in our tests on 54 other crystals with direct gaps over 1.2 eV, it missed the refractive index measured below the gap by 3% on average."}, "notes": ["In a magnet one shift for all transitions is crude, and those within an ion's own shell, which colour many such crystals, are missing. If p, d or f levels of W form a band edge, spin–orbit coupling mixes them, which can brighten a weak or forbidden transition, though not one that parity forbids, and can shrink the spread between polarisations.", "Spin–orbit coupling, which is left out, may change the gap and this spectrum.", "The onsets share the error of HSE06's gap. In our one test on a magnet of a 4d or 5d metal HSE06's gap was about 2 eV wider than the measured one, and in 44 magnetic insulators of 3d metals it missed by 0.7 eV on average.", "The remaining notes are on the crystal's structure and ground state.", "The gap in r²SCAN+U may be too narrow, but a U on Mo or W can also open a gap in a crystal that is really a metal.", "The magnetic orders were compared without spin–orbit coupling, which is strong on W, and can change which is lowest.", "r²SCAN+U can choose the wrong magnetic order, or give one to a crystal that really has none."], "caution": "The crystal's structure or ground state is in some doubt; see the notes after the results.", "values": {"refractive_index_at_long_wavelengths": 1.48, "electronic_permittivity": 2.19, "refractive_index_at_589_nm": 1.49, "refractive_index_at_589_nm_by_polarisation": {"at 11° from a": 1.48, "at 50° from c": 1.5, "along b": 1.5}, "birefringence_at_long_wavelengths": 0.02, "birefringence_at_589_nm": 0.022, "abbe_number": 66, "onset_of_direct_absorption_at_1_per_μm_eV": 7.17, "onset_above_band_gap_eV": 3.35, "onset_of_direct_absorption_at_10_per_μm_eV": 8.08, "direct_absorption_at_589_nm_per_μm": 0, "efficiency_of_an_ideal_solar_cell_0.5_μm_thick_by_direct_absorption_percent": 0.0}, "structure": {"cell": {"a": 8.725, "b": 8.435, "c": 6.494, "beta": 128.79}, "sites": [["K", "2a", 0, 0, 0], ["K", "4b", 0.0008, 0.2663, 0.4492], ["W", "2a", 0.4608, 0, 0.9032], ["F", "2a", 0.1906, 0, 0.526], ["F", "2a", 0.3105, 0, 0.0497], ["F", "2a", 0.6285, 0, 0.782], ["F", "4b", 0.1512, 0.3556, 0.2094], ["F", "4b", 0.3935, 0.2264, 0.7639]], "relaxed_in": "r²SCAN+U (U = 3 eV on W)", "starting_structure": "a calculated one from the Alexandria database"}, "ground_state": {"method": "r²SCAN+U", "program": "dft", "energy_above_hull_meV_per_atom": 0, "magnetic_order": "ferromagnetic", "kind_of_order_is_decided_in_this_method": false}, "notes_on_the_results": {"notes": ["Every transition is moved down by 0.09 eV, which makes the least direct gap 3.87 eV, as in HSE06. The band gap in HSE06 is 3.82 eV, and without phonons nothing is absorbed between the two.", "The transition across r²SCAN+U's least direct gap, at Γ, is forbidden or nearly so: its Kane energy 2|p|²/m is under 0.01 eV. No transition at that point up to 3.0 eV higher has a mean Kane energy of 1 eV.", "Direct absorption that is under 1 per μm, but can still matter in a thick piece, begins at the least direct gap of 3.87 eV.", "Some polarisation reaches 1 per μm at 7.10 eV, and at 7.28 eV all of them do, a spread of 0.18 eV. The first polarisation lies at 59° from c and the last at 23° from c, 81° apart.", "Up to 11 eV, the mean ε₂, smoothed by 0.1 eV, has 5 peaks, of which the lowest in energy and the most prominent are 2.7 at 8.6 eV, 2.1 at 9.2 eV, 2.2 at 9.8 eV and 2.1 at 10.6 eV.", "The remaining notes are on the crystal's structure and ground state.", "The lowest calculated mixture of competing phases rests on the fitted energy of W, with which that metal's compounds are usually off by 0.1 eV for each of its atoms, and seldom by over 0.3. Alloys and other metal-rich compounds of W are left out in r²SCAN+U, and one of them might lower the mixture.", "The magnetic order is undecided, since the lowest states are too close to rank with confidence.", "The gap depends on the order: in r²SCAN+U and on the same k-points, another state, with opposed spins and no net moment, has a gap that is 0.10 eV wider."]}, "run_times": {"this_property": ["HSE06 single point with band energies, 2 runs (11 atoms, 3×3×3 k-mesh, bands at 7 k-points, spin-polarised): 17 to 18 s each on 16 vCPUs (AMD EPYC).", "PBEsol+U single point, 2 runs (11 atoms, 16 k-points, spin-polarised): 10 to 13 s each on 4 vCPUs (Intel Xeon).", "PBEsol+U search for the lowest filling of the orbitals (11 atoms, 16 k-points, spin-polarised, light settings): 25 s on 4 vCPUs (Intel Xeon).", "r²SCAN+U single point with independent-particle optics (11 atoms, 6×6×6 k-mesh, 90 bands, k·p interpolation between the k-points, spin-polarised): 64 s on 16 vCPUs (Intel Xeon).", "r²SCAN+U single point with independent-particle optics (11 atoms, 6×6×6 k-mesh, 1 k-point for the optics, 27 empty bands, spin-polarised): 38 s on 16 vCPUs (AMD EPYC).", "Together these used 40 vCPU-minutes."]}}